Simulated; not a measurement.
{"subject": "Zn₂SnO₄ with In on 3.12% of the Zn sites (7.7×10²⁰ cm⁻³)", "series": ["Dopants on 3.12% of the Zn sites of Zn₂SnO₄ (7.7×10²⁰ cm⁻³)", "In on Zn in Zn₂SnO₄"], "host": {"name": "Zn₂SnO₄", "space_group": "P4_122", "conventional_vectors_ang": {"a": [6.133, 0.0, 0.0], "b": [0.0, 6.133, 0.0], "c": [0.0, 0.0, 8.615]}, "about": "Its lattice was relaxed beforehand in our DFT code, with r²SCAN. It's an inverse spinel with its octahedral Zn and Sn ordered.", "conduction_edge_at": "Γ", "valence_edge_at": "0.56 of the way from Γ to Z"}, "cell": {"about": "One neutral dopant in a periodic cell with the undoped lattice, so the dopants form an ordered array, all of them substitutional, with no pairs, clusters or compensating defects. It doesn't show whether so much can be dissolved, or how much of it would be active in a real sample. In particular, one neutral dopant can't form a negative DX centre by taking another's electron.", "formula": "Zn31Sn16O64In", "nearest_dopants_apart_ang": 12.2, "vectors_ang": [[6.133, 6.133, 8.615], [6.133, -6.133, -8.615], [-6.133, 6.133, -8.615]]}, "structure": {"method": "r²SCAN in VASP 6.6.1 (our patched build), on a k-mesh of 3×3×3, through Γ, with our own optimiser. PBEsol first relaxed 12 starts with no symmetry in a cell of 56 atoms: the dopant on each of the 2 distinct sites, and on the best one or two, with its neighbours moved out or in, with a bond broken in either of two ways, and shaken. r²SCAN then relaxed the lowest few there, each with the symmetry that it nearly had, and the best once more with no symmetry and a bond stretched. The lowest, and up to three others that might be lower at this concentration, were then relaxed in this cell. A form with less symmetry is taken only if it's lower by about 0.03 eV. In r²SCAN, a dopant whose valence differs from the replaced atom's began with a moment, and unless one is given lost it, or was lower without it. A hybrid's own relaxation, which wasn't run, might trap a carrier that this leaves free.", "site": "Zn 4a, beside 6 O", "point_group": "2", "keeps_the_site's_symmetry": true, "dopant's_move_ang": 0.0, "bonds_ang": ["O 2.113", "O 2.113", "O 2.151", "O 2.151", "O 2.213", "O 2.213"], "the_replaced_atom's_bonds_ang": ["O 2.049", "O 2.049", "O 2.109", "O 2.109", "O 2.211", "O 2.211"], "atoms_near_the_dopant_ang": ["In 0.000 0.000 0.000", "O 1.621 -1.354 -0.060", "O -1.621 -1.354 0.060", "O 0.081 0.179 -2.142", "O -0.081 0.179 2.142", "O 1.591 1.534 -0.094", "O -1.591 1.534 0.094", "Zn 1.446 -1.395 -2.208", "Zn -1.446 -1.395 2.208", "Sn 3.133 0.042 -0.020", "Sn -3.133 0.042 0.020", "Sn 1.471 1.698 -2.192", "Sn -1.471 1.697 2.192", "Zn -1.572 -2.983 -1.104", "Zn 1.572 -2.983 1.104", "O 2.942 0.188 -2.084", "O -2.942 0.188 2.084", "Zn 1.587 0.173 3.256", "Zn -1.587 0.173 -3.256", "O -0.068 -2.924 2.194", "O 0.068 -2.924 -2.194", "Zn 1.559 3.214 1.092", "Zn -1.559 3.214 -1.092", "O 3.203 0.191 2.054", "O -3.203 0.191 -2.054", "O 0.068 3.169 -2.204", "O -0.068 3.169 2.204"], "other_forms": [{"energy_over_it_eV": 0.08, "site": "Zn 4c, beside 4 O", "point_group": "2", "keeps_the_site's_symmetry": true, "dopant's_move_ang": 0.01, "bonds_ang": ["O 2.045", "O 2.045", "O 2.071", "O 2.071"]}], "notes": ["Another site or form lies close, and the other methods might prefer it."]}, "lattice_strain": {"method": "r²SCAN in VASP 6.6.1 (our patched build): the doped cell's stress, less the undoped cell's and corrected for the plane waves' cutoff and the forces left on its atoms, over the host's stiffness. This is the strain that would free the cell, to first order, averaged over the dopant's orientations. It includes the free carriers' own effect. The bands below are at the undoped lattice, and the gap's further change is the undoped host's under this strain, in r²SCAN.", "known_error": "Against measured lattices, for 17 dopants in Si, Ge, diamond, GaAs, GaSb and two oxides, the median error in the strain over the dopants' density was 0.25 Å³, or 9%, with every sign right, which passed our check. In those oxides, Nb's in SrTiO₃ was 1% too large, and Sn's in In₂O₃ 37% too small. It has no layered host.", "mean_linear_strain_percent": 0.304, "by_axis_percent": {"across c": 0.293, "along c": 0.326}, "linear_strain_over_the_dopants'_density_ang3": 3.94, "gap's_further_change_eV": -0.038}, "bands": {"method": "Each method is a self-consistent run in VASP 6.6.1 (our patched build) on the structure above, with a Gaussian smearing of 0.08 eV and no spin–orbit coupling. Our own script unfolds its orbitals by projecting them on the host's Bloch states. A doped cell's band edge is where most of the weight of the host's edge state has gone, so the dopant's own states may lie in the gap beyond it. Where the dopant splits degenerate states, an edge or valley is the mean of those that fold onto one k-point of the cell. Changes are from the same cell with no dopant, and an edge's own shift is against the mean potential at the cores of the host's atoms beyond the dopant's neighbours. A share on an atom is that of the weight within all the atoms' spheres. Carriers count as free where over half of their orbital (or 35%, if that gives a whole number of them) lies on the host's few states nearest the edge, or nearly all on its nearest dozen, and the edge itself holds some. Two filled orbitals that share one such state evenly count as one. The plane waves reach 430 eV, with the PAW files In_d_GW, O_GW, Sn_d and Zn_GW. The undoped host's Fermi surface for that many carriers comes from fine k-meshes of its primitive cell, in the same method, at 0 K, and gives the rigid bands' values. The unfolded band's shift and slope at one pair of k-points then give the values with the dopant, and those with the same carriers in a uniform background in its place. Those points lie away from the array's Bragg planes, on HSE06's surface for the nearest of 0.5, 1, 2 or 3 carriers in the cell. An ordered array also slows an orbital just by mixing in the host's states that it folds nearby, as a random alloy wouldn't. So the slope is divided by that which the same mixture of up to 14 of the nearest would have in the rigid bands. The Fermi level and the edges keep the array's repulsion between those states, except among nearly level ones, whose mean is taken. The optical mass is ne²/ε₀ωp², with ωp unscreened, so a measured plasma edge lies lower by about √ε∞. It has no enhancement by phonons. None of these functionals has the carriers' dynamical screening, which narrows a real doped crystal's gap, and only the hybrid has part of their exchange. The absorption edge is the lowest vertical transition that the carriers don't block, whether or not it's allowed, with no excitons or band tails. The band that holds no carriers is taken to shift as its edge does. The array folds host states near the conduction edge onto each other, and the dopant's self-consistent potential mixes them. The scattering potential is the root-mean-square matrix element between those that first become nearly level, about 1.11 eV from the edge and 0.63 Å⁻¹ apart, times the cell's volume. Where a second band is nearly level at the same wavevector, the mean includes the element with it too, which may be zero by symmetry. In the Born approximation the rate of scattering between them goes as its square. It isn't a mobility, and says nothing of scattering between other states. It's left out where the dopant mixes them strongly with further levels.", "known_error": "The masses missed our check against measured plasma energies: for 10 pairs of host and dopant, HSE06's median error was 32%, and the meta-GGAs' 19 to 34%. In HSE06, Mo in In₂O₃ got no mass, and counts as a miss. P in Ge was within 1%, Sn in In₂O₃ about 10% too light, C in GaAs 45% too heavy, and Nb in SrTiO₃ 65% too light. Two labs' masses for Al in ZnO themselves differ by a factor of 1.8. The rise of the absorption edge, or of the Fermi level over the valence edge, missed our check: for 10 donors in oxides and GaN, HSE06's was always above the measured one, by a median of 0.24 eV, or 82%, and the meta-GGAs' by 0.23 to 0.29 eV. It had the right order in 39 of the 41 pairs of one lab's samples that differ by over 0.05 eV. The gap's narrowing by carriers missed our check: for Si in β-Ga₂O₃ and Zn in GaAs, HSE06 gave only about 12% of that inferred from measurements, and the meta-GGAs about 5%. In our tests on F in ZnO and Al in Si, a cutoff of 620 eV with finer grids moved the meta-GGAs' change of gap, Fermi level and mass by at most 1%. For Al in 54 atoms of Si, a finer k-mesh moved HSE06's by 3%, 1% and under 1%. The array's shape matters. For 147 dopants in two shapes of cell, scaled to one concentration, r²SCAN's change of gap differed by a median of 0.012 eV (28% of it), and for one in ten by over 0.04 eV, or more than its own size. Between two shapes of cell, for 120 donors and acceptors in r²SCAN, the dopant's effect on the Fermi level differed by a median of 0.006 eV (2% of its depth), and for one in ten by over 0.04 eV (9%). Its effect on the mass differed by under 4% of the mass for nine in ten. ", "r²SCAN, a meta-GGA": {"k_mesh": "3×3×3, through Γ", "spin": "It was run without spin.", "outcome": "Each dopant gives 1 free electron to the host's conduction band, or 7.7×10²⁰ cm⁻³.", "undoped_gap_eV": 2.006, "gap_change_eV": -0.046, "conduction_edge": {"shift_eV": -0.069, "weight_kept_percent": 100, "on_the_dopant_percent": 2.2}, "valence_edge": {"shift_eV": -0.024, "weight_kept_percent": 95, "on_the_dopant_percent": 0.0, "split_between": [{"shift_eV": -0.223, "weight_percent": 8}, {"shift_eV": -0.006, "weight_percent": 88}]}, "free_electrons": {"with_the_dopant": {"fermi_level_above_the_conduction_edge_eV": 0.966, "fermi_level_above_the_valence_edge_eV": 2.927, "absorption_edge's_rise_eV": 0.913, "optical_mass_in_electron_masses": 0.398, "unscreened_plasma_energy_eV": 1.63}, "undoped_in_a_uniform_background": {"gap_change_eV": -0.01, "fermi_level_above_the_conduction_edge_eV": 0.969, "absorption_edge's_rise_eV": 0.952, "optical_mass_in_electron_masses": 0.398, "unscreened_plasma_energy_eV": 1.64}, "undoped_with_rigid_bands": {"fermi_level_above_the_conduction_edge_eV": 0.966, "absorption_edge's_rise_eV": 0.959, "optical_mass_in_electron_masses": 0.399, "optical_mass_by_axis": {"across c": 0.396, "along c": 0.403}, "unscreened_plasma_energy_eV": 1.63, "states_at_the_fermi_level_per_eV_cm3": 1.5e+21}, "rigid_bands'_change_with_spin_orbit_coupling": {"fermi_level's_depth_eV": 0.0, "optical_mass_percent": 0}}, "band_at_the_fermi_surface": {"slope_over_the_undoped_band's": 1.0, "with_only_the_seven_nearest_put_down_to_the_array": 1.0, "with_the_array's_own_slowing": 0.99, "weight_kept_percent": 99, "on_the_dopant_percent": 2.1, "mostly_in_its_shell": "s", "on_the_replaced_atom_when_undoped_percent": 0.6}, "scattering_potential_for_electrons_eV_ang3": 62.0}, "TASK, a meta-GGA made for band gaps": {"k_mesh": "3×3×3, through Γ", "spin": "It was run without spin.", "outcome": "Each dopant gives 1 free electron to the host's conduction band, or 7.7×10²⁰ cm⁻³.", "undoped_gap_eV": 2.894, "gap_change_eV": -0.07, "conduction_edge": {"shift_eV": -0.095, "weight_kept_percent": 99, "on_the_dopant_percent": 1.7}, "valence_edge": {"shift_eV": -0.026, "weight_kept_percent": 95, "on_the_dopant_percent": 0.0, "split_between": [{"shift_eV": -0.24, "weight_percent": 7}, {"shift_eV": -0.008, "weight_percent": 87}]}, "free_electrons": {"with_the_dopant": {"fermi_level_above_the_conduction_edge_eV": 0.888, "fermi_level_above_the_valence_edge_eV": 3.712, "absorption_edge's_rise_eV": 0.808, "optical_mass_in_electron_masses": 0.414, "unscreened_plasma_energy_eV": 1.6}, "undoped_in_a_uniform_background": {"gap_change_eV": -0.028, "fermi_level_above_the_conduction_edge_eV": 0.893, "absorption_edge's_rise_eV": 0.855, "optical_mass_in_electron_masses": 0.414, "unscreened_plasma_energy_eV": 1.6}, "undoped_with_rigid_bands": {"fermi_level_above_the_conduction_edge_eV": 0.888, "absorption_edge's_rise_eV": 0.878, "optical_mass_in_electron_masses": 0.416, "optical_mass_by_axis": {"across c": 0.414, "along c": 0.421}, "unscreened_plasma_energy_eV": 1.6, "states_at_the_fermi_level_per_eV_cm3": 1.6e+21}}, "band_at_the_fermi_surface": {"slope_over_the_undoped_band's": 1.0, "with_only_the_seven_nearest_put_down_to_the_array": 1.0, "with_the_array's_own_slowing": 0.99, "weight_kept_percent": 98, "on_the_dopant_percent": 1.8, "mostly_in_its_shell": "s", "on_the_replaced_atom_when_undoped_percent": 0.5}, "scattering_potential_for_electrons_eV_ang3": 75.0}, "LAK, a meta-GGA made for gaps and bonding": {"k_mesh": "3×3×3, through Γ", "spin": "It was run without spin.", "outcome": "Each dopant gives 1 free electron to the host's conduction band, or 7.7×10²⁰ cm⁻³.", "undoped_gap_eV": 2.267, "gap_change_eV": -0.042, "conduction_edge": {"shift_eV": -0.065, "weight_kept_percent": 100, "on_the_dopant_percent": 2.1}, "valence_edge": {"shift_eV": -0.023, "weight_kept_percent": 95, "on_the_dopant_percent": 0.0, "split_between": [{"shift_eV": -0.225, "weight_percent": 8}, {"shift_eV": -0.005, "weight_percent": 87}]}, "free_electrons": {"with_the_dopant": {"fermi_level_above_the_conduction_edge_eV": 0.944, "fermi_level_above_the_valence_edge_eV": 3.169, "absorption_edge's_rise_eV": 0.895, "optical_mass_in_electron_masses": 0.399, "unscreened_plasma_energy_eV": 1.63}, "undoped_in_a_uniform_background": {"gap_change_eV": -0.004, "fermi_level_above_the_conduction_edge_eV": 0.947, "absorption_edge's_rise_eV": 0.937, "optical_mass_in_electron_masses": 0.399, "unscreened_plasma_energy_eV": 1.63}, "undoped_with_rigid_bands": {"fermi_level_above_the_conduction_edge_eV": 0.945, "absorption_edge's_rise_eV": 0.939, "optical_mass_in_electron_masses": 0.399, "optical_mass_by_axis": {"across c": 0.398, "along c": 0.403}, "unscreened_plasma_energy_eV": 1.63, "states_at_the_fermi_level_per_eV_cm3": 1.5e+21}}, "band_at_the_fermi_surface": {"slope_over_the_undoped_band's": 1.0, "with_only_the_seven_nearest_put_down_to_the_array": 1.0, "with_the_array's_own_slowing": 0.99, "weight_kept_percent": 99, "on_the_dopant_percent": 2.0, "mostly_in_its_shell": "s", "on_the_replaced_atom_when_undoped_percent": 0.6}, "scattering_potential_for_electrons_eV_ang3": 65.0}, "no_result": {"HSE06": "It wasn't run in this cell."}, "agreement": "The methods agree on the number of free carriers. At the undoped lattice the gap narrows in r²SCAN, TASK and LAK. Against the rigid bands', the optical mass changes by no more than 8% in r²SCAN, TASK and LAK."}, "run_times": ["PBEsol relaxation of a doped cell in VASP, 12 runs (56 atoms): 205 to 1,040 s each on 8 vCPUs (AMD EPYC).", "r²SCAN relaxation of a doped cell in VASP, 5 runs (56 to 112 atoms): 1,565 to 8,572 s each on 32 vCPUs (AMD EPYC, Intel Xeon).", "r²SCAN bands of the doped cell in VASP (112 atoms): 4,343 s on 32 vCPUs (AMD EPYC).", "r²SCAN bands of the undoped cell in VASP (112 atoms): 1,622 s on 32 vCPUs (AMD EPYC).", "r²SCAN bands of the undoped cell with carriers in a uniform background in VASP (112 atoms): 1,968 s on 32 vCPUs (AMD EPYC).", "TASK bands of the doped cell in VASP (112 atoms): 2,508 s on 32 vCPUs (AMD EPYC).", "TASK bands of the undoped cell in VASP (112 atoms): 1,733 s on 32 vCPUs (Intel Xeon).", "TASK bands of the undoped cell with carriers in a uniform background in VASP (112 atoms): 1,496 s on 32 vCPUs (Intel Xeon).", "LAK bands of the doped cell in VASP (112 atoms): 2,070 s on 32 vCPUs (AMD EPYC).", "LAK bands of the undoped cell in VASP (112 atoms): 1,839 s on 32 vCPUs (AMD EPYC).", "LAK bands of the undoped cell with carriers in a uniform background in VASP (112 atoms): 2,019 s on 32 vCPUs (AMD EPYC).", "r²SCAN stress of the doped cell in VASP (112 atoms): 2,825 s on 32 vCPUs (Intel Xeon).", "r²SCAN stress of the undoped cell in VASP (112 atoms): 1,840 s on 32 vCPUs (Intel Xeon)."]}